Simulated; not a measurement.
{"formula": "Al2SiO4(OH)2", "space_group": "Pnma", "property": "the elastic constants, and the bulk, shear and Young's moduli", "method": {"name": "small strains, starting from the crystal as relaxed in LDA", "program": "our DFT code", "run_in": "LDA", "as_run": ["Our DFT code strained the relaxed crystal, in LDA."], "in_general": "The cell is strained slightly along each independent direction, its atoms are relaxed, and the elastic constants are read from the stresses, in the ground state's own method and magnetic order. The moduli are Hill's means for a dense polycrystal at 0 K. They say how a perfect crystal gives at first, and nothing of when it yields or breaks. Our DFT code, VASP or ABINIT gives the forces and stresses, and our own scripts fit the constants to them. Outside our DFT code they also relax the atoms, and they correct VASP's stress for its cutoff.", "caveats": ["The real crystal has each H in one of two places at random. This is an ordered model of it."]}, "notes": ["Our DFT code strained the relaxed crystal, in LDA."], "caution": "Some of these results are doubtful; see the notes after them.", "values": {"bulk_modulus_in_GPa": null, "shear_modulus_in_GPa": null, "Young's_modulus_in_GPa": null}, "structure": {"cell": {"a": 8.902, "b": 8.454, "c": 4.61}, "sites": [["Al", "8d", 0.1299, 0.0802, 0.0964], ["H", "8d", 0.2208, 0.1372, 0.5635], ["Si", "4c", 0.439, 0.25, 0.8991], ["O", "4c", 0.0294, 0.25, 0.292], ["O", "4c", 0.2529, 0.25, 0.9253], ["O", "8d", 0.0069, 0.5939, 0.2142], ["O", "8d", 0.2484, 0.5642, 0.9099]], "relaxed_in": "LDA", "starting_structure": "a calculated one from the Open Quantum Materials Database"}, "notes_on_the_results": {"notes": ["Stiffness: a strain of about 1% moves atoms by up to 0.78 Å, and that cell ends about 3 meV per atom below the relaxed crystal. So the crystal is unstable, or only a small barrier keeps it from a lower structure, and there are no reliable elastic constants. Atoms of the site H move furthest, one of them roughly along [110], under the strain ε₁ = −1%, ε₄ = −1.5% (x along a and y in the plane of a and b).", "A linear fit to the stresses all the same gives, in GPa, C₁₁ = 259, C₁₂ = 24.2, C₁₃ = 246, C₂₂ = 293, C₂₃ = 141, C₃₃ = 136, C₄₄ = 89.3, C₅₅ = 123, C₆₆ = 84.8 (atoms relaxed under strains of about 1%, x along a and y in the plane of a and b). By those the crystal would be mechanically unstable. These numbers may be far off, and don't count as results.", "That fit includes the lower structure's stress, so its numbers aren't this crystal's."]}, "run_times": {"this_calculation": ["Our DFT code, LDA relaxation in a fixed cell for the elastic constants, 6 runs (44 atoms, 60 k-points): from 12 s to 53 s (both of those: 6 steps) on 16 vCPUs, summing to 2.6 min."]}}